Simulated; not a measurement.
{"step": "Al(CH3)3* + MoCl5* → Al(CH3)3Cl* + MoCl4*", "face": "Mo(110)", "about": "Part of a network of reactions for the thermal atomic layer deposition of Mo on itself. The slab was cut from the crystal at rev-vdW-DF2's lattice (a = 3.149 Å), and is 6.7 Å thick, with its lowest 50% of atoms held. In rev-vdW-DF2's tests of this slab with Cl, CO and an adatom, a finer k-mesh than the energies' moved an energy of adsorption by up to 0.03 eV (1.5%), a wider cell (where the site was the same) by 0.02 eV (0.8%), and more held layers by 0.02 eV (0.9%), where the percentages are of those energies' mean size. ", "method": "Plane-wave PAW DFT in our DFT code. rev-vdW-DF2 made the structures and vibrations, from starts that learned potentials proposed, and r²SCAN+rVV10, optB88-vdW and RPBE are single points on those structures. optB88-vdW is close kin to rev-vdW-DF2, so their agreement shows little, and RPBE has no dispersion, so it binds large fragments too weakly. A star marks what is adsorbed. Each fragment is alone in its cell on a clean face, where a film that grows is crowded and rough. Energies are electronic, with no zero-point energy unless they say so. The slab is Mo64, with its lowest 32 atoms held, in a cell of 1.12 nm² by 25 Å, with a dipole correction. Its k-mesh is 2×2 shifted for structures and 3×3 for energies, which are extrapolated from a Gaussian smearing of 0.2 eV. Each energy had a search for lower electronic states. rev-vdW-DF2's also tested for a magnet, and the other methods have spin only where it found one. Reactants and products are each at their lowest found, and apart, from runs that aren't among those timed here. For a metal complex that any cycle doses, a whole silane, H2, O2, O3 and N2O, that is only among the forms in which it lands from the gas.", "search": "The learned potential PET-MAD began 36 scans and 80 guesses with the bonds half made, and refined the lowest.", "known_errors": ["Against 9 binding energies of H, O and small molecules on Ru, Rh and Ir, derived from measurements, the mean absolute error was 0.33 eV (29% of the mean size) in rev-vdW-DF2, 0.49 (43%) in r²SCAN+rVV10, 0.33 (29%) in optB88-vdW and 0.29 (25%) in RPBE. In rev-vdW-DF2, all of them were too strong. RPBE's error is mostly that of NH₃ and two alkanes, which it binds too weakly or not at all. In rev-vdW-DF2, 7 differences between them of over 0.2 eV (0.61 on average) were 25% off, and 100% had the right sign. So rev-vdW-DF2 missed our pass mark (0.2 eV and 25%, with differences under 50% off and 85% right in sign). Trends between faces are barely tested. No measured case had a halogen, a precursor or a large ligand, or was on Mo or a compound.", "In all 26 whole reactions that were checked against tabulated enthalpies (of metal halides, carbonyls and RuO₄), all four methods put the way from the gaseous precursor to the film too far uphill, by a mean 1.6 to 1.9 eV a molecule (47% to 57% of the mean size). Their spread doesn't show this error, and how it's shared among the steps is unknown.", "A random 162 steps were searched again on PET-MAD alone, about three times as hard and from another seed. In rev-vdW-DF2 its top was over 0.1 eV lower (about 14% of a typical barrier) in 24, and that much higher in 11. Only 10 of the lower ones were converged saddles that lead to the products, and those were at most 0.5 eV lower.", "As a test of the program alone, VASP made r²SCAN+rVV10 single points on the same structures for 1099 steps of smaller fragments without spin. Its barriers differed from our DFT code's by a mean 0.004 eV (0.6% of their mean size), and by at most 0.03."], "outcome": "Its barrier is unknown, which doesn't show that the step is slow. The search with the potential found no path from these reactants to these products.", "reaction_energy_eV": {"rev-vdW-DF2": -0.16, "r²SCAN+rVV10": 0.04, "optB88-vdW": -0.38, "RPBE": -0.64, "range": "0.68 eV, 223% of their mean size (0.42 eV without RPBE)", "signs": "differ"}, "doubts": ["Some of these results are doubtful; see the notes after them."], "notes_on_the_results": {"doubts": ["Al(CH3)3Cl* has a pose 1.23 eV lower in rev-vdW-DF2 that counts as broken, though its Al–C distance is only 2.76 Å, so its energy depends on where a bond is taken to end."]}, "run_times": ["a search for a fragment's poses with the learned potential PET-MAD (113 atoms): 751 s on 16 vCPUs (AMD EPYC).", "a search for a step's saddles with the learned potential PET-MAD (119 atoms): 2,341 s on 16 vCPUs (AMD EPYC)."]}